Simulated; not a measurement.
{"formula": "Zr2Ru3Sb2", "space_group": "R3m", "property": "Pockels effect", "method": {"name": "r²SCAN perturbation theory for χ⁽²⁾, the Raman tensors, the Born charges and the vibrations at Γ, in a clamped cell at 0 K and at low optical frequency", "program": "The DFT code, with our own scripts for combining those by Veithen, Gonze and Ghosez's formula", "known_error": "In our tests on three crystals whose gaps in r²SCAN are under 1.5 eV, CdSe's r was 0.9 times the measured one, GaAs's 1.4 times, and CuCl's had the wrong sign."}, "notes": ["r is in Voigt's notation, with x along a and z along c. Symmetry gives the entries that aren't listed, and all change sign in the inverted crystal.", "Each largest value is over all polarisations of the light and directions of the field. The field's sense, which isn't given, is the one that makes r positive, and its parts' signs follow that.", "A field E changes the refractive index n by −n³rE/2.", "The values leave out spin–orbit coupling."], "caution": "The crystal's structure or ground state is in some doubt; see the notes after the results.", "values": {"largest_r_pm_per_V": 1.62, "largest_n3r_pm_per_V": 180, "largest_n3r_over_the_permittivity_along_the_field_pm_per_V": 4.29, "of_the_largest_r": {"light_polarised": "along c", "field": "along c", "electrons_part_pm_per_V": 0.6, "ions_part_pm_per_V": 1.02, "clamped_permittivity_along_the_field": 42.0, "vibrations_that_give_most": [{"frequency_cm-1": 222, "part_pm_per_V": 0.6, "kinetic_energy": "55% on Ru and 44% on Zr"}, {"frequency_cm-1": 206, "part_pm_per_V": 0.41, "kinetic_energy": "66% on Zr and 33% on Ru"}]}, "r_pm_per_V": {"r33": -1.62, "r51": 0.51, "r22": -0.4, "r13": 0.23}, "electrons_parts_pm_per_V": {"r33": -0.6, "r51": -0.07, "r22": -0.84, "r13": -0.07}, "ions_parts_pm_per_V": {"r33": -1.02, "r51": 0.58, "r22": 0.44, "r13": 0.3}, "refractive_indices_for_light_polarised": {"across c": 4.89, "along c": 4.808}}, "structure": {"cell": {"a": 4.504, "c": 21.958}, "sites": [["Zr", "3a", 0, 0, 0], ["Zr", "3a", 0, 0, 0.4922], ["Ru", "3a", 0, 0, 0.1245], ["Ru", "3a", 0, 0, 0.6185], ["Ru", "3a", 0, 0, 0.8729], ["Sb", "3a", 0, 0, 0.2511], ["Sb", "3a", 0, 0, 0.7433]], "relaxed_in": "r²SCAN", "starting_structure": "a calculated one from the Open Quantum Materials Database"}, "ground_state": {"method": "r²SCAN", "program": "dft", "energy_above_hull_meV_per_atom": 0, "magnetic_order": "none"}, "notes_on_the_results": {"notes": ["The electrons' response keeps r²SCAN's own gap, which is about 0.8 eV on its k-mesh, though a mesh can miss the band edges. The cell is clamped, as above its acoustic resonances, so the part that a piezoelectric strain adds is left out.", "The product n³r is largest for about the same light and field as r.", "The ratio of n³r to the clamped permittivity along the field is largest for about the same light and field as r.", "The remaining notes are on the crystal's structure and ground state.", "Without spin–orbit coupling, a narrow gap in r²SCAN of a compound of Sb, Te, Hg or Tl can be too wide as well as too narrow."]}, "run_times": {"this_property": ["r²SCAN DFPT Raman tensors and χ⁽²⁾ with their ground state (7 atoms, 5×5×5 k-mesh, 9×9×9 k-mesh for the density and further k-points of its own for the field's response): 3.3 min on 16 vCPUs (AMD EPYC).", "r²SCAN DFPT Γ-point phonons, permittivity and Born charges with their ground state (7 atoms, 196 k-points, further k-points of its own for the field's response): 42 s on 16 vCPUs (AMD EPYC).", "Together these used 64 vCPU-minutes."]}}